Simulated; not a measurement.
{"formula": "MgCo2V2O8", "space_group": "C2/m", "property": "infrared spectrum", "method": {"name": "r²SCAN+U (U = 2.3 eV on Co and 1 eV on V), from the harmonic vibrations at Γ and the Born charges, with those charges from Berry phases, and with the electronic permittivity in HSE06", "program": "dft", "known_error": "In our tests of r²SCAN on 200 measured infrared and Raman lines of 41 crystals, half of the frequencies were within 1.6% and nine in ten within 7%, soft ones worst, but no intensity was compared with a measurement; none of those tests was on a magnet."}, "notes": ["In our tests HSE06's electronic permittivity was 5% below the measured one in MnO, and 7 to 25% below PBEsol+U's in four oxides.", "By symmetry, the optical modes are 9Ag + 6Bg, seen in Raman spectra alone; and 9Au + 12Bu, seen in infrared spectra alone.", "Only a few kinds of bond are examined in naming a mode's motion, so it may also stretch others.", "The lines are at their harmonic, transverse frequencies. Stability away from Γ wasn't calculated. Intensities are areas, averaged over directions and for a mole of the formula as it's written. A relative one has the largest as 100, and is null where symmetry forbids the line. Brackets give the direction of the field that is absorbed. Only the main shares of the kinetic energy are given.", "The remaining notes are on the crystal's structure and ground state.", "In our tests on oxides, the gap in r²SCAN with a U missed measured ones by 0.5 eV on average, and was about as often too wide as too narrow.", "r²SCAN+U can choose the wrong magnetic order, or give one to a crystal that really has none."], "caution": "Some of these results are doubtful; see the notes after them.", "structure": {"cell": {"a": 9.871, "b": 5.962, "c": 5.778, "beta": 122.76}, "sites": [["Mg", "2a", 0, 0, 0], ["Co", "4f", 0.25, 0.25, 0.5], ["V", "4i", 0.3771, 0, 0.1237], ["O", "4i", 0.2453, 0, 0.2503], ["O", "4i", 0.2647, 0, 0.7725], ["O", "8j", 0.0044, 0.2675, 0.7639]], "relaxed_in": "r²SCAN+U (U = 2.3 eV on Co and 1 eV on V)", "starting_structure": "a calculated one from the Materials Project"}, "values": {"infrared_active_lines": 21, "strongest_line_cm-1": 670, "its_intensity_km_per_mol": 2540, "total_intensity_km_per_mol": 9970, "highest_polar_longitudinal_frequency_cm-1": 922, "lines": [{"frequency_cm-1": 126, "symmetry": "Au (∥ b)", "relative_intensity": 0, "raman_active": false, "kinetic_energy": "Co 93%"}, {"frequency_cm-1": 159, "symmetry": "Bu (⊥ b)", "relative_intensity": 0, "raman_active": false, "kinetic_energy": "Co 48%, Mg 33%"}, {"frequency_cm-1": 160, "symmetry": "Au (∥ b)", "relative_intensity": 0, "raman_active": false, "kinetic_energy": "Co 74%"}, {"frequency_cm-1": 171, "symmetry": "Ag", "relative_intensity": null, "raman_active": true, "kinetic_energy": "V 55%, O 45%", "motion": "shifts VO₄ groups"}, {"frequency_cm-1": 175, "symmetry": "Bg", "relative_intensity": null, "raman_active": true, "kinetic_energy": "V 56%, O 44%", "motion": "shifts VO₄ groups"}, {"frequency_cm-1": 214, "symmetry": "Au (∥ b)", "relative_intensity": 2, "raman_active": false, "kinetic_energy": "Co 58%, V 21%, O 20%"}, {"frequency_cm-1": 231, "symmetry": "Bu (⊥ b)", "relative_intensity": 3, "raman_active": false, "kinetic_energy": "Co 47%, O 27%"}, {"frequency_cm-1": 232, "symmetry": "Ag", "relative_intensity": null, "raman_active": true, "kinetic_energy": "V 55%, O 45%", "motion": "shifts VO₄ groups"}, {"frequency_cm-1": 238, "symmetry": "Bg", "relative_intensity": null, "raman_active": true, "kinetic_energy": "O 100%", "motion": "turns VO₄ groups"}, {"frequency_cm-1": 244, "symmetry": "Bu (⊥ b)", "relative_intensity": 15, "raman_active": false, "kinetic_energy": "Co 75%, O 17%", "motion": "stretches Co–O"}, {"frequency_cm-1": 249, "symmetry": "Ag", "relative_intensity": null, "raman_active": true, "kinetic_energy": "O 99%", "motion": "turns VO₄ groups"}, {"frequency_cm-1": 250, "symmetry": "Bg", "relative_intensity": null, "raman_active": true, "kinetic_energy": "O 99%", "motion": "turns VO₄ groups"}, {"frequency_cm-1": 283, "symmetry": "Bu (⊥ b)", "relative_intensity": 15, "raman_active": false, "kinetic_energy": "Mg 35%, O 25%, Co 21%"}, {"frequency_cm-1": 292, "symmetry": "Au (∥ b)", "relative_intensity": 18, "raman_active": false, "kinetic_energy": "Mg 47%, O 35%, Co 17%"}, {"frequency_cm-1": 298, "symmetry": "Bu (⊥ b)", "relative_intensity": 13, "raman_active": false, "kinetic_energy": "O 75%", "motion": "bends VO₄ groups"}, {"frequency_cm-1": 323, "symmetry": "Au (∥ b)", "relative_intensity": 3, "raman_active": false, "kinetic_energy": "O 77%", "motion": "stretches Co–O"}, {"frequency_cm-1": 335, "symmetry": "Bu (⊥ b)", "relative_intensity": 4, "raman_active": false, "kinetic_energy": "O 67%, Mg 25%", "motion": "stretches Mg–O"}, {"frequency_cm-1": 339, "symmetry": "Bg", "relative_intensity": null, "raman_active": true, "kinetic_energy": "O 100%", "motion": "bends VO₄ groups"}, {"frequency_cm-1": 346, "symmetry": "Ag", "relative_intensity": null, "raman_active": true, "kinetic_energy": "O 99%", "motion": "bends VO₄ groups"}, {"frequency_cm-1": 354, "symmetry": "Au (∥ b)", "relative_intensity": 2, "raman_active": false, "kinetic_energy": "O 73%, Mg 23%", "motion": "turns VO₄ groups"}, {"frequency_cm-1": 380, "symmetry": "Bu (⊥ b)", "relative_intensity": 6, "raman_active": false, "kinetic_energy": "O 49%, Co 33%", "motion": "stretches Co–O"}, {"frequency_cm-1": 392, "symmetry": "Au (∥ b)", "relative_intensity": 19, "raman_active": false, "kinetic_energy": "O 83%", "motion": "bends VO₄ groups"}, {"frequency_cm-1": 424, "symmetry": "Bu (⊥ b)", "relative_intensity": 10, "raman_active": false, "kinetic_energy": "O 55%, Mg 39%", "motion": "stretches Mg–O"}, {"frequency_cm-1": 432, "symmetry": "Ag", "relative_intensity": null, "raman_active": true, "kinetic_energy": "O 94%", "motion": "bends VO₄ groups"}, {"frequency_cm-1": 465, "symmetry": "Au (∥ b)", "relative_intensity": 1, "raman_active": false, "kinetic_energy": "O 96%", "motion": "bends VO₄ groups"}, {"frequency_cm-1": 481, "symmetry": "Bu (⊥ b)", "relative_intensity": 4, "raman_active": false, "kinetic_energy": "O 78%, Mg 21%", "motion": "bends VO₄ groups"}, {"frequency_cm-1": 485, "symmetry": "Ag", "relative_intensity": null, "raman_active": true, "kinetic_energy": "O 94%", "motion": "bends VO₄ groups"}, {"frequency_cm-1": 487, "symmetry": "Bg", "relative_intensity": null, "raman_active": true, "kinetic_energy": "O 94%", "motion": "bends VO₄ groups"}, {"frequency_cm-1": 663, "symmetry": "Ag", "relative_intensity": null, "raman_active": true, "kinetic_energy": "O 65%, V 35%", "motion": "stretches V–O antisymmetrically"}, {"frequency_cm-1": 670, "symmetry": "Bu (⊥ b)", "relative_intensity": 100, "raman_active": false, "kinetic_energy": "O 69%, V 31%", "motion": "stretches V–O antisymmetrically"}, {"frequency_cm-1": 761, "symmetry": "Ag", "relative_intensity": null, "raman_active": true, "kinetic_energy": "O 63%, V 37%", "motion": "stretches V–O antisymmetrically"}, {"frequency_cm-1": 791, "symmetry": "Bu (⊥ b)", "relative_intensity": 94, "raman_active": false, "kinetic_energy": "O 65%, V 35%", "motion": "stretches V–O antisymmetrically"}, {"frequency_cm-1": 793, "symmetry": "Bg", "relative_intensity": null, "raman_active": true, "kinetic_energy": "O 64%, V 36%", "motion": "stretches V–O antisymmetrically"}, {"frequency_cm-1": 813, "symmetry": "Au (∥ b)", "relative_intensity": 67, "raman_active": false, "kinetic_energy": "O 64%, V 35%", "motion": "stretches V–O antisymmetrically"}, {"frequency_cm-1": 844, "symmetry": "Bu (⊥ b)", "relative_intensity": 16, "raman_active": false, "kinetic_energy": "O 94%", "motion": "stretches V–O"}, {"frequency_cm-1": 850, "symmetry": "Ag", "relative_intensity": null, "raman_active": true, "kinetic_energy": "O 96%", "motion": "stretches V–O symmetrically"}]}, "ground_state": {"method": "r²SCAN+U", "program": "dft", "energy_above_hull_meV_per_atom": 19, "magnetic_order": "antiferromagnetic"}, "notes_on_the_results": {"notes": ["The second strongest line, at 791 cm⁻¹, is 94% as strong as the strongest, so a small error could make them change places.", "The Born charges, as means over directions and each element's atoms, are 2.48 for Mg, 2.46 for Co, 3.70 for V and −1.85 for O. A line's dipole needn't follow from the mean Born charges, since their principal values run from 1.55 to 3.17 for Mg, from 1.36 to 3.21 for Co and from −3.79 to −0.88 for O.", "The remaining notes are on the crystal's structure and ground state.", "Learned potentials relaxed some other structures of this formula and put them higher, and DFT didn't calculate them, so one may still be lower."]}, "run_times": {"this_property": ["r²SCAN+U finite-difference Γ-point phonons with their ground state (26 atoms, 60 k-points, spin-polarised): 9.2 min on 16 vCPUs (AMD EPYC).", "r²SCAN+U single point with Berry-phase polarisation, 24 runs (26 atoms, 100 k-points, spin-polarised): 16 to 75 s each on 16 vCPUs (AMD EPYC), summing to 20 min.", "HSE06 single point (26 atoms, 18 k-points, spin-polarised): 4.6 min on 16 vCPUs (AMD EPYC).", "HSE06 DFPT permittivity and Born charges with their ground state (26 atoms, 18 k-points, further k-points of its own for the field's response, spin-polarised): 4.5 min on 32 vCPUs (AMD EPYC).", "Together these used 11 vCPU-hours."]}}